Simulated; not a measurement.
{"formula": "AlSbO4", "space_group": "I4_1md", "property": "spin–orbit splittings at the band edges", "method": {"name": "r²SCAN with spin–orbit coupling", "program": "dft", "known_error": "In our tests on 11 semiconductors with no atom heavier than tellurium, r²SCAN's split-off energies were typically 5% under the measured ones (in Carrier and Wei, arXiv:cond-mat/0403409), while its gaps are usually too narrow, and its spin splittings have had only one test against measurement (Sakano et al., arXiv:1205.3005)."}, "notes": ["The bands, and so the gap, were made self-consistent with spin–orbit coupling, with no atom moved.", "The remaining notes are on the crystal's structure and ground state.", "The gap in r²SCAN is typically 20 to 30% too narrow, by our tests."], "structure": {"cell": {"a": 6.418, "c": 5.952}, "sites": [["Al", "4a", 0, 0, 0], ["Sb", "4a", 0, 0, 0.4858], ["O", "8b", 0, 0.1903, 0.75], ["O", "8b", 0, 0.1986, 0.2375]], "relaxed_in": "r²SCAN", "starting_structure": "a calculated one from the Open Quantum Materials Database"}, "values": {"r²SCAN_gap_without_the_coupling_eV": 2.35, "r²SCAN_gap_with_the_coupling_eV": 2.36, "valence_top_at": "Γ", "conduction_bottom_at": "Γ", "valence_spin_splitting_meV": 0, "valence_spin_splitting_coefficient_α_eV_Å": "under 0.05", "conduction_spin_splitting_meV": 0, "conduction_spin_splitting_coefficient_α_eV_Å": 0.06}, "ground_state": {"method": "r²SCAN", "program": "dft", "energy_above_hull_meV_per_atom": 0, "magnetic_order": "none"}, "notes_on_the_results": {"notes": ["Without the coupling, neither edge is a threefold level that lies clear of the other bands, so no split-off energy is given.", "Spins at the valence edge: the band's two branches lie within 1 meV of each other. Near Γ they have no splitting that is linear in k, or one with a coefficient under 0.05 eV Å.", "Spins at the conduction edge: the band's two branches lie within 1 meV of each other. Near Γ they part by 2αk, with a linear coefficient α of 0.06 eV Å across [0 0 1] and next to nothing along it. The spins circle round the point at right angles to k, in Rashba's pattern. Their component along any one axis makes up at most 50% of their squared length, with each direction of k weighted by its splitting squared. Rashba's pattern makes up 100% of the spins' squared length, with the same weights."]}, "run_times": {"this_property": ["r²SCAN+SOC single point with band energies (12 atoms, 72 k-points, with a search for the band edges over many further k-points): 19 s on 16 vCPUs (AMD EPYC)."]}}